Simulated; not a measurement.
{"formula": "Ta13Mo3", "space_group": "Amm2", "property": "Bader charges", "method": {"name": "r²SCAN, with Bader's analysis of the density", "program": "our DFT code", "known_error": "In our tests on over 100 crystals, our DFT code's and VASP's mean charges of an element differed by 0.01 e in the median, and by about 0.3 e at most, in perchlorates, where our DFT code's match a calculation with all the electrons."}, "notes": ["Sites are numbered by element in the order of the structure's list, and are given only where an element's atoms differ by 0.05 e or more.", "A Bader charge is not an oxidation state: in a salt it's usually smaller, and in an alloy it also counts how the atoms share the space.", "Our own script averages the atoms' charges, and gives any maximum of the density on a bond between two like atoms of a non-metal or metalloid to those atoms.", "Electrons between the atoms, as in an electride, count as an atom's unless the density has a maximum there.", "The values leave out spin–orbit coupling."], "structure": {"cell": {"a": 6.521, "b": 9.2, "c": 9.355}, "sites": [["Ta", "2a", 0, 0, 0], ["Ta", "2a", 0, 0, 0.492], ["Ta", "2b", 0.5, 0, 0.0022], ["Ta", "4c", 0.2529, 0, 0.7456], ["Ta", "4d", 0, 0.2419, 0.2466], ["Ta", "4e", 0.5, 0.2415, 0.2478], ["Ta", "8f", 0.2537, 0.2452, 0.4978], ["Mo", "2b", 0.5, 0, 0.497], ["Mo", "4c", 0.2512, 0, 0.2477]], "relaxed_in": "r²SCAN", "starting_structure": "a calculated one from the Alexandria database"}, "values": {"mean_charges_e": {"Ta": 0.12, "Mo": -0.52}, "charges_of_unlike_sites_e": {"Ta1": 0.12, "Ta2": 0.13, "Ta3": 0.15, "Ta4": 0.07, "Ta5": 0.17, "Ta6": 0.15, "Ta7": 0.09}, "mean_basin_volumes_Å3": {"Ta": 17.4, "Mo": 18.0}}, "ground_state": {"method": "r²SCAN", "program": "our DFT code", "energy_above_hull_meV_per_atom": 39, "magnetic_order": "none"}, "run_times": {"this_property": ["Our DFT code, r²SCAN single point with Bader charges (16 atoms, 320 k-points): 40 s on 16 vCPUs (AMD EPYC)."]}}